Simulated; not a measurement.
{"formula": "Na2MnS3", "space_group": "C2/m", "property": "magnetic ordering temperature, exchange couplings and magnons", "method": {"name": "r²SCAN fit to collinear orders' energies, with a classical Monte Carlo", "program": "The DFT code and UppASD 6.0.2", "known_error": "On insulators in our tests, it came within a quarter of the measured ordering temperature for 8 of 17, and was mostly too high."}, "notes": ["These values belong to the calculated collinear order, which may well not be the real one, and another order would have others.", "The couplings are from the energies of collinear orders, with the relaxed crystal held. 16 runs were made, in cells of up to 24 atoms. The k-meshes have 24 to 45 points.", "The Curie–Weiss temperature is much rougher than an ordering temperature, and can have the wrong sign where couplings compete.", "A coupling's neighbours are the number of such pairs that an atom of its first site has, on average.", "With the same couplings, quantum spins S would have mean-field and Curie–Weiss temperatures (S + 1)/S times as large as these classical ones.", "For Cr, Mn, Fe and Ni, r²SCAN's couplings are about 1.2 to 2.2 times too strong (judging by Alaei et al., arXiv:2504.15764). Classical spins order too low, which partly hides that in the temperature.", "The remaining notes are on the crystal's structure and ground state.", "r²SCAN can choose the wrong magnetic order, or give one to a crystal that really has none."], "caution": "Some of these results are doubtful; see the notes after them.", "structure": {"cell": {"a": 6.344, "b": 11.012, "c": 6.825, "beta": 108.73}, "sites": [["Na", "2a", 0, 0, 0], ["Na", "2d", 0, 0.5, 0.5], ["Na", "4g", 0, 0.3462, 0], ["Mn", "4h", 0, 0.1678, 0.5], ["S", "4i", 0.1923, 0, 0.7037], ["S", "8j", 0.2406, 0.1899, 0.2967]], "relaxed_in": "r²SCAN", "starting_structure": "a calculated one from the Alexandria database"}, "values": {"neel_temperature_K": 65, "mean_field_temperature_K": 120, "curie_weiss_temperature_K": -29, "model_keeps_the_order": true, "magnon_bandwidth_meV": 25, "fastest_magnon_speed_km_per_s": 9.7, "mean_spins_with_what_they_induce_μB": {"Mn": 3.0}, "chief_couplings": [{"pair": "Mn–Mn", "distance_Å": 3.65, "neighbours": 2, "spins": "opposed", "J_meV": -5.41}, {"pair": "Mn–Mn", "distance_Å": 3.7, "neighbours": 1, "spins": "opposed", "J_meV": -5.96}, {"pair": "Mn–Mn", "distance_Å": 6.35, "neighbours": 2, "spins": "parallel", "J_meV": 2.01}, {"pair": "Mn–Mn", "distance_Å": 6.35, "neighbours": 4, "spins": "parallel", "J_meV": 1.96}, {"pair": "Mn–Mn", "distance_Å": 7.32, "neighbours": 1, "spins": "opposed", "J_meV": -2.5}]}, "ground_state": {"method": "r²SCAN", "program": "dft", "energy_above_hull_meV_per_atom": 12, "magnetic_order": "antiferromagnetic"}, "notes_on_the_results": {"notes": ["They are fitted to E = −Σ J e·e over pairs of unit vectors, so a positive J favours parallel spins. There are 7 couplings, out to 7.3 Å, which take in those of longer bonds. Of the couplings, 2 are too small to tell from none, and taken as none. The fit misses the energies by 0.54 meV per spin, where those energies span 20 meV per spin. So large a misfit could hide weak couplings that matter, so the results are rough.", "All of one atom's couplings add up to: Mn +31.1 meV. In such a sum each counts as positive where it favours this order. In the model, parallel spins lie 19 meV per spin above this order, with the structure held.", "In the model this order is stable against every small turn, so no spiral, canting or other order lies lower.", "In one direction its order has next to no stiffness, since its layers or chains are hardly coupled or since couplings cancel, and a lone layer or chain of such spins never quite orders. So the Monte Carlo's figure is only an estimate: the temperature at which the order spreads across the finite sample that was simulated, or across one of its layers. Whether and where the real crystal orders would depend on its anisotropy and on quantum fluctuations, which are left out.", "The magnons are from linear spin-wave theory without anisotropy. The long waves' speed in the slowest direction couldn't be settled.", "The remaining notes are on the crystal's structure and ground state.", "Without a U, the gap in r²SCAN of a compound with moments on an open d shell can be several times too narrow."]}, "run_times": {"this_property": ["r²SCAN single point, 2 runs (12 atoms, 45 k-points, spin-polarised): 11 to 15 s each on 4 vCPUs (Intel Xeon).", "r²SCAN single point, 14 runs (24 atoms, 24 k-points, spin-polarised): 6 to 16 s each on 16 vCPUs, summing to 2.7 min.", "UppASD, classical Heisenberg Monte Carlo temperature scan with the model's ground state and spin waves (2 spins and 10 couplings per cell, supercells of some thousands of spins): 23 s on 16 vCPUs (Intel Xeon).", "Together these used 51 vCPU-minutes."]}}